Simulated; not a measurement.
{"formula": "RhSbSe", "space_group": "P2_13", "property": "band gap under pressure", "method": {"name": "r²SCAN, from cells of slightly less and more volume with the shape and atoms relaxed, at 0 K", "program": "dft", "known_error": "In our tests of r²SCAN on nine mostly stiff crystals without moments, the gap's dE/d ln V was on average 1.0 eV from the measured one and its dE/dP 7 meV per GPa, though a soft crystal's error per GPa can be many times that."}, "notes": ["The slopes leave out spin–orbit coupling, which can change them."], "caution": "Some of these results are doubtful; see the notes after them.", "structure": {"cell": {"a": 6.225}, "sites": [["Rh", "4a", 0.2539, 0.2539, 0.2539], ["Sb", "4a", 0.6271, 0.6271, 0.6271], ["Se", "4a", 0.8712, 0.8712, 0.8712]], "relaxed_in": "r²SCAN", "starting_structure": "a calculated one from the Materials Project"}, "values": {"gap_slope_with_pressure_meV_per_GPa": 9.2, "gap_slope_with_log_volume_eV": -1.12, "least_direct_gap_slope_with_log_volume_eV": -0.98, "hydrostatic_bulk_modulus_GPa": 123}, "ground_state": {"method": "r²SCAN", "program": "dft", "energy_above_hull_meV_per_atom": 0, "band_gap_eV": 0.88, "band_gap_with_spin_orbit_eV": 0.84, "magnetic_order": "none"}, "notes_on_the_results": {"notes": ["With 2% less and more volume (steps of 0.02 in ln V), and the shape and atoms relaxed, the pressure changes by +2.57 and −2.33 GPa, which is a bulk modulus of 123 GPa.", "The r²SCAN gap changes by +23 meV when squeezed and by −22 meV when stretched, so dE/d ln V is −1.12 eV and dE/dP is 9.2 meV per GPa.", "The least direct gap changes by +20 meV when squeezed and by −20 meV when stretched, so its dE/d ln V is −0.98 eV and its dE/dP is 8.0 meV per GPa.", "A slope of under 1 eV in the volume is within the method's error, so even its sign is unsure.", "The remaining notes are on the crystal's structure and ground state.", "Without spin–orbit coupling, a narrow gap in r²SCAN of a compound of Sb, Te, Hg or Tl can be too wide as well as too narrow."]}, "run_times": {"this_property": ["r²SCAN relaxation in a fixed cell, 3 runs (12 atoms, 250 k-points): from 32 s (3 steps) to 49 s (4 steps) on 16 vCPUs (AMD EPYC), summing to 2.0 min.", "r²SCAN single point with band energies, 3 runs (12 atoms, 5×5×5 k-mesh, bands at 34 k-points): 21 to 44 s each on 4 vCPUs, summing to 1.8 min.", "Together these used 40 vCPU-minutes."]}}